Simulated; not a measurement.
{"formula": "Na3In2GaO6", "space_group": "C2/m", "property": "effective masses", "method": {"name": "r²SCAN without spin–orbit coupling or phonons, as the bare bands' conductivity masses, averaged over each edge's carriers at 300 K", "program": "The DFT code and BoltzTraP2 26.3.1", "known_error": "We have no test on bands as narrow as its holes', whose masses depend strongly on the functional, and whose real carriers often hop as small polarons, while in our tests the electrons' masses of 12 semiconductors were 8% off HSE06's."}, "notes": ["A carrier's mass is the harmonic mean over directions.", "The distance to the next band is the least at one k-point, among the states within 0.1 eV of the edge.", "Coordinates of k are in the reciprocal axes of the conventional cell.", "The remaining notes are on the crystal's structure and ground state.", "The gap in r²SCAN is typically 20 to 30% too narrow, by our tests."], "structure": {"cell": {"a": 5.467, "b": 9.477, "c": 5.701, "beta": 108.65}, "sites": [["Na", "2a", 0, 0, 0], ["Na", "4g", 0, 0.336, 0], ["In", "4h", 0, 0.1669, 0.5], ["Ga", "2d", 0, 0.5, 0.5], ["O", "4i", 0.2561, 0, 0.7058], ["O", "8j", 0.2263, 0.3431, 0.7091]], "relaxed_in": "r²SCAN", "starting_structure": "a calculated one from the Alexandria database"}, "values": {"electron_mass_mₑ": 0.31, "electron_masses_by_direction_mₑ": {"along b": 0.29, "along a": 0.29, "normal to the ab plane": 0.38}, "electron_density_of_states_mass_mₑ": 0.31, "effective_density_of_conduction_states_at_300_K_per_cm3": 4.3e+18, "conduction_bottom_at": "Γ", "distance_to_the_next_conduction_band_eV": 3.75, "hole_mass_mₑ": 3.3, "hole_masses_by_direction_mₑ": {"along b": 2.3, "along a": 2.4, "normal to the ab plane": 21}, "hole_density_of_states_mass_mₑ": 17, "effective_density_of_valence_states_at_300_K_per_cm3": 1.7e+21, "valence_top_at": "near k = (0.34, 0, 0.31)", "distance_to_the_next_valence_band_eV": 0.0}, "ground_state": {"method": "r²SCAN", "program": "dft", "energy_above_hull_meV_per_atom": 24, "magnetic_order": "none"}, "notes_on_the_results": {"notes": ["The valence band comes within 0.02 eV of its top at a point near k = (0.33, 1, −0.27) too."]}, "run_times": {"this_property": ["r²SCAN single point with band energies, 5 runs (12 atoms, 80 k-points): from 10 s to 12 s (both of those: bands at 320 k-points) on 16 vCPUs (Intel Xeon), summing to 56 s.", "r²SCAN single point with band energies (12 atoms, 80 k-points, bands at 1 k-point): 14 s on 4 vCPUs (Intel Xeon).", "BoltzTraP2, band interpolation and Boltzmann transport (12 atoms, 7 bands, 649 irreducible k-points): 11 s on 4 vCPUs (AMD EPYC).", "Together these used 17 vCPU-minutes."]}}